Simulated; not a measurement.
{"material": "amorphous C₄₃H₃₂B₂₅ at 2.374 g/cm³", "nominal_atomic_percent": {"B": 25.0, "C": 43.0, "H": 32.0}, "how_its_cells_were_made": "Learned potentials (NEPs) cooled 6 melts of about 130 atoms (starting temperature 3800 to 4000 K) at 140 to 560 K/ps, at the stated density. Of several coolings of each, the amorphous one of lowest energy was annealed by the learned potential PET-MAD. The amorphous ones were 6 from NEP89. VASP, in r²SCAN+rVV10 without spin, then relaxed each glass's atoms at 0 K. Springs hindered gas molecules from forming while it was hot. The density is an input. So fast a quench leaves far more dangling bonds than a real film has, and the composition may really crystallise or unmix.", "cell": "Number 1 of 6. One cell's values scatter about the glass's.", "atoms_in_the_cell": {"B": 32, "C": 56, "H": 42}, "structure": {"method": "A learned potential's quench, last relaxed in r²SCAN+rVV10 by our DFT code.", "cubic_cell_side_angstrom": 9.053, "positions_angstrom": {"B": [[7.87, 4.14, 5.29], [8.64, 3.72, 8.26], [6.36, 5.44, 2.93], [0.62, 4.22, 4.36], [1.25, 6.99, 6.95], [7.24, 2.71, 4.61], [5.49, 5.22, 4.52], [8.2, 6.26, 8.58], [7.95, 0.53, 1.32], [1.67, 8.79, 5.74], [2.38, 5.7, 5.69], [2.2, 8.88, 7.51], [7.66, 6.41, 5.0], [2.72, 0.63, 0.87], [6.14, 0.38, 2.02], [3.34, 0.73, 3.29], [0.67, 2.61, 1.2], [1.34, 3.31, 6.41], [3.75, 1.71, 4.67], [2.99, 7.82, 4.95], [6.4, 4.92, 0.26], [2.47, 3.14, 4.23], [1.79, 3.22, 0.2], [5.08, 1.76, 6.64], [6.9, 1.46, 5.55], [7.76, 0.07, 7.78], [0.54, 6.78, 4.18], [5.08, 1.92, 0.05], [8.01, 2.2, 3.21], [8.37, 4.42, 1.43], [6.75, 7.22, 1.62], [5.72, 7.04, 8.84]], "C": [[5.74, 1.21, 7.91], [4.09, 5.3, 7.7], [8.06, 7.32, 3.82], [7.96, 4.84, 9.01], [4.73, 7.53, 3.18], [2.19, 7.76, 2.61], [5.0, 3.88, 5.17], [3.69, 6.06, 6.47], [5.47, 8.01, 1.93], [4.67, 7.88, 0.63], [7.6, 0.62, 2.89], [4.85, 5.98, 3.35], [8.79, 2.95, 4.66], [3.29, 5.1, 1.35], [7.6, 0.12, 5.33], [5.33, 7.83, 5.99], [5.47, 5.66, 8.22], [7.59, 6.53, 2.64], [8.95, 6.43, 7.26], [2.24, 1.63, 4.06], [6.09, 4.47, 1.72], [2.09, 7.48, 8.13], [8.73, 5.64, 2.26], [4.11, 3.81, 7.47], [5.22, 1.55, 1.55], [7.73, 8.72, 3.97], [8.49, 2.96, 1.95], [1.12, 3.79, 7.91], [0.53, 2.12, 5.71], [1.54, 7.09, 5.35], [1.31, 7.6, 0.33], [3.65, 1.41, 1.91], [5.2, 3.35, 6.53], [3.66, 5.13, 2.85], [1.87, 4.25, 5.29], [3.64, 3.66, 3.14], [3.34, 8.2, 3.47], [7.01, 5.1, 4.49], [4.27, 3.13, 4.33], [1.2, 1.0, 4.9], [3.95, 7.53, 6.11], [8.43, 1.9, 0.82], [7.71, 8.66, 0.18], [2.19, 1.04, 8.53], [3.76, 1.18, 6.1], [0.59, 5.41, 3.4], [3.24, 3.64, 0.79], [7.79, 2.46, 8.62], [7.21, 1.47, 7.68], [3.2, 8.86, 6.33], [3.47, 2.85, 1.99], [1.82, 8.54, 1.4], [7.82, 8.39, 6.43], [7.2, 7.29, 0.12], [7.85, 6.93, 6.39], [4.28, 3.19, 8.81]], "H": [[3.78, 7.31, 0.83], [6.1, 5.55, 7.34], [6.64, 3.55, 1.81], [6.16, 3.68, 6.94], [0.96, 0.13, 1.68], [1.24, 7.8, 3.23], [5.26, 3.66, 0.05], [6.78, 2.84, 3.47], [1.11, 1.15, 8.69], [5.37, 7.93, 3.96], [2.33, 5.57, 1.15], [0.12, 5.43, 6.9], [3.31, 5.48, 8.41], [1.19, 6.61, 0.73], [4.49, 0.98, 3.91], [0.99, 9.0, 6.87], [5.8, 7.96, 6.97], [1.56, 5.28, 2.96], [5.72, 1.22, 5.59], [4.32, 8.8, 0.17], [3.1, 7.17, 8.27], [5.08, 4.18, 1.83], [2.58, 1.93, 8.07], [5.47, 8.74, 5.45], [6.89, 2.93, 9.03], [0.23, 6.28, 1.6], [0.45, 0.64, 4.19], [5.56, 2.42, 2.1], [0.33, 7.95, 0.07], [7.32, 2.09, 6.69], [2.87, 5.57, 3.45], [8.96, 1.66, 6.45], [4.03, 5.67, 0.84], [6.95, 6.62, 6.9], [5.54, 0.16, 8.03], [3.01, 1.83, 6.55], [1.47, 4.83, 7.98], [3.17, 3.54, 7.03], [4.37, 5.64, 5.71], [7.97, 4.28, 6.47], [5.85, 7.03, 5.49], [2.29, 6.75, 2.32]]}}, "density": {"method": "It's an input.", "g_per_cm3": 2.37}, "pressure": {"method": "The static pressure at that density, in r²SCAN+rVV10 by our DFT code.", "known_error": "It was within 1.5 GPa of VASP's in 19 films. It depends on the quench, and isn't a prediction of a deposited film's stress.", "caution": "Some of these results are doubtful; see the notes after them.", "gpa": 22.7, "notes_on_the_results": {"caution": ["At this density the quenched network is strongly compressed, so the values below aren't those of a film that is free of stress."]}}, "thermal_conductivity": {"method": "Calculated by the harmonic theory of Allen and Feldman, in r²SCAN+rVV10 without spin, by our plane-wave PAW DFT code. That relaxed the cell's atoms again at its volume, to 0.003 eV/Å, and found its force constants by perturbation theory, at 500 eV and the k-point (¼, ¼, ¼). They were interpolated to 4×4×4 wavevectors, with the long-ranged forces of the Born charges. A mode's diffusivity sums its couplings to the others by the heat flux, and we gave that sum's delta function a Gaussian's standard deviation of 2.5 meV, which is four spacings of the lower half of the modes. The modes have Bose–Einstein statistics, and the structure is frozen at every temperature. Anharmonicity, the long free paths of sound waves, any electrons' heat and a film's interfaces are left out.", "known_error": "It failed its check, and can read far too low. For 17 films of silicon nitride, silicon and carbon at room temperature, it gave a median 0.7 of the measured value, and 0.4 to 1.0 for eight in ten. It told them apart no better than one constant does. Hydrogenated silicon came out at a third of the measured value, and a bulk diamond-like carbon at under a tenth. Three carbon films read 0.8 to 1.5 at room temperature, and 0.4 to 0.9 at 100 K.", "cautions": ["Some of these results are doubtful; see the notes after them."], "at_300_k_w_per_m_k": 1.6, "along_x_y_and_z_at_300_k_w_per_m_k": [1.19, 1.77, 1.83], "by_temperature_w_per_m_k": {"100 K": 0.439, "150 K": 0.785, "200 K": 1.1, "250 K": 1.37, "300 K": 1.6, "400 K": 1.92, "500 K": 2.14, "600 K": 2.29}, "notes_on_the_results": {"cautions": ["In this cell, halving or doubling the Gaussian changes the value at 100 K by 26%."]}}, "dielectric_response": {"method": "Perturbation theory in r²SCAN+rVV10 by our DFT code, on a shifted 2×2×2 mesh, with the ions' part from the harmonic modes at Γ. One soft mode can dominate that part in a cell.", "known_error": "These weren't checked against measurements, and defect levels in a quenched cell's gap can inflate them. In 16 cells the electronic constant was a median 7% above that of a method in VASP, and the static one 11%.", "electronic_dielectric_constant": 9.42, "static_dielectric_constant": 12.1, "mean_born_charges_e": {"B": 1.29, "C": -0.71, "H": -0.04}}, "run_times": ["r²SCAN+rVV10 relaxation, perturbation theory with a field and Allen–Feldman sums in our DFT code (130 atoms): 496 s on 16 vCPUs (AMD EPYC)."]}